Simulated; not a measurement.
{"material": "amorphous H₃₁B₂₇C₂₃N₁₉ at 2.721 g/cm³", "family": "covalent amorphous films", "design": {"base": "B", "second": "H", "second_percent": 31, "third": "C", "third_percent": 23, "fourth": "N", "fourth_percent": 19, "packing": 100}, "nominal_atomic_percent": {"B": 27.0, "C": 23.0, "H": 31.0, "N": 19.0}, "method": "One cell of this glass, which learned potentials quenched from the melt and DFT then relaxed. One cell's values scatter about the glass's. Springs hindered gas molecules from forming while it was hot, and where there is Si they also hinder any O from bonding to C or H. The density is an input. So fast a quench leaves far more dangling bonds than a real film has, and the composition may really crystallise or unmix. VASP then calculated the cells in r²SCAN+rVV10 at one k-point, without spin. A cell counts as relaxed if no force is over 0.15 eV/Å. A learned potential proposes how the ions follow a strain or a field, and directions in which it slides are pinned. That can leave one cell's modulus a fifth too high. The moduli are Voigt's averages, an upper bound. Neighbours are counted within 0.4 Å of the sum of their covalent radii but not across four-membered rings, and their means are over the atoms other than hydrogen. The mean bond length averages each kind of bond's median, and leaves out bonds to hydrogen. The formation energy is from the elements' crystals and molecules, whose runs had their own cutoff and k-meshes, with no correction. The electrons' responses are plain r²SCAN's. The spectrum is of independent electrons on a finer mesh, with the empty bands raised by HSE06's shift. The index is at 633 nm, from ε∞ in a finite field, with that spectrum's dispersion. A defect's absorption can pull a cell's index below √ε∞.", "check_against_measurements": {"summary": "Against measurements on deposited films, at their measured densities, this method's mean error, and its root-mean-square error in a change, were: Young's modulus 15% high and 31% (9 cases, and 4 with no value); index 31% high and 76% (10 cases, and 7 with no value); dielectric constant κ 4% low and 23% (13 cases, and 1 with no value). Over amorphous materials of all sorts, they were 1% high and 2% for 50 bond lengths, and 1% high and 13% for 53 coordination numbers. The index did no better than predicting no change. No formation energy or thermal conductivity was compared.", "properties": {"Young's modulus": {"bar": "missed, with an error in a change of 31%, against a bar of 22% and 143% for predicting no change", "least_change_taken_as_resolved": "37%"}, "dielectric constant κ": {"bar": "missed, with an error in a change of 23%, against a bar of 15% and 40% for predicting no change", "least_change_taken_as_resolved": "27%"}, "mean bond length": {"bar": "missed, with an error in a change of 2.7% among films, against a bar of 2% and 22% for predicting no change", "least_change_taken_as_resolved": "4%"}, "mean coordination number": {"bar": "missed, with an error in a change of 13% (15% among films), against a bar of 10% and 69% for predicting no change", "least_change_taken_as_resolved": "17%"}}, "failed": {"refractive index": "an error in a change of 76%, against a bar of 3.5% and 18% for predicting no change"}}, "atoms_in_the_cell": {"B": 34, "C": 29, "H": 40, "N": 24}, "density_g_per_cm3": 2.721, "youngs_modulus_gpa": 386.666, "mean_coordination": 3.989, "mean_bond_length_angstrom": 1.55, "formation_energy_ev_per_atom": -0.042, "pressure_gpa": 35.845, "bulk_modulus_gpa": 292.386, "shear_modulus_gpa": 151.09, "hse06_gap_between_levels_at_gamma_ev": 0.86, "failures": ["It gave no response to a field. Its ε∞ was very uneven or far too large, as a level in the gap can make it, and is left out."], "structure_from_the_learned_potential": {"cubic_cell_side_angstrom": 8.736, "positions_angstrom": {"B": [[6.304, 7.473, 2.253], [6.857, 1.541, 7.642], [2.616, 2.186, 6.088], [4.018, 3.922, 5.305], [1.658, 4.865, 5.021], [5.36, 5.897, 7.848], [6.347, 7.362, 5.016], [1.176, 6.502, 1.656], [0.364, 3.283, 6.763], [3.327, 5.49, 0.635], [1.729, 7.029, 5.562], [6.961, 5.451, 3.678], [3.151, 0.101, 6.877], [2.722, 0.505, 4.448], [7.071, 8.623, 5.942], [0.874, 8.5, 2.632], [5.553, 0.664, 3.779], [6.56, 1.461, 5.16], [6.272, 0.395, 0.311], [5.302, 6.126, 1.715], [7.304, 1.059, 2.166], [7.343, 4.744, 7.931], [6.208, 3.842, 5.888], [7.319, 0.195, 4.278], [4.668, 3.66, 1.789], [3.253, 5.527, 6.865], [4.069, 7.964, 5.257], [0.106, 2.342, 0.342], [4.901, 1.448, 5.434], [8.599, 6.586, 5.086], [2.843, 2.868, 3.691], [6.243, 2.139, 0.515], [1.193, 1.588, 7.839], [8.023, 3.564, 4.445]], "C": [[0.662, 6.921, 3.015], [4.975, 2.137, 1.654], [2.578, 8.005, 0.631], [4.934, 8.673, 8.524], [2.556, 7.877, 7.913], [4.467, 5.969, 3.146], [3.232, 5.162, 3.12], [0.542, 3.864, 0.302], [5.912, 1.689, 2.747], [4.72, 5.892, 6.388], [1.249, 0.019, 1.053], [5.993, 0.808, 6.526], [2.324, 3.152, 2.238], [8.316, 2.026, 7.39], [3.905, 8.731, 0.946], [0.43, 3.916, 5.332], [8.685, 6.442, 0.78], [5.828, 2.781, 7.972], [2.55, 2.149, 1.129], [4.502, 2.258, 7.504], [1.396, 1.404, 0.603], [4.612, 0.717, 7.31], [5.218, 4.836, 5.353], [3.805, 1.399, 1.326], [4.082, 2.615, 6.104], [8.334, 8.366, 6.819], [3.289, 4.285, 1.924], [5.446, 5.145, 3.917], [0.363, 0.864, 6.797]], "H": [[2.542, 1.1, 6.718], [0.024, 4.714, 2.954], [7.965, 5.705, 1.067], [7.016, 6.257, 2.659], [1.283, 3.458, 2.279], [0.51, 8.39, 0.375], [4.982, 7.664, 8.202], [0.069, 1.556, 3.54], [7.181, 0.408, 8.194], [6.617, 4.298, 2.171], [2.778, 0.708, 2.531], [1.573, 4.103, 0.412], [8.173, 7.374, 0.944], [6.095, 4.441, 0.683], [4.284, 6.935, 3.578], [2.285, 3.582, 7.61], [8.129, 8.088, 7.844], [3.71, 2.452, 8.189], [6.174, 2.6, 3.26], [4.005, 4.19, 8.115], [0.254, 6.378, 8.499], [0.771, 5.133, 7.452], [2.786, 2.867, 0.351], [7.686, 3.012, 1.865], [2.794, 7.886, 2.903], [2.377, 5.773, 3.045], [1.585, 7.545, 7.668], [7.271, 4.504, 0.315], [1.158, 2.015, 4.647], [5.297, 4.128, 3.534], [6.979, 6.601, 6.822], [4.406, 8.171, 1.747], [3.226, 7.036, 7.721], [0.604, 1.037, 5.767], [8.425, 4.704, 5.57], [0.044, 4.334, 1.121], [0.405, 6.558, 7.023], [7.13, 6.827, 8.459], [8.34, 6.78, 2.948], [3.991, 2.541, 3.631]], "N": [[2.661, 8.159, 5.529], [2.079, 5.734, 6.157], [3.131, 4.697, 8.034], [4.267, 0.478, 4.52], [7.876, 4.312, 3.232], [0.338, 7.249, 6.286], [6.237, 8.047, 3.655], [6.283, 3.906, 7.321], [5.006, 7.099, 5.694], [6.898, 8.54, 1.466], [2.906, 4.279, 4.344], [2.303, 0.019, 3.145], [1.755, 2.783, 7.104], [5.786, 4.585, 1.634], [8.415, 0.67, 3.238], [6.913, 2.881, 5.074], [7.612, 2.219, 1.228], [2.51, 6.636, 1.158], [6.819, 6.195, 7.736], [4.699, 6.028, 0.348], [2.162, 1.887, 4.685], [7.321, 6.247, 4.839], [0.096, 4.423, 7.755], [1.075, 6.392, 4.311]]}}, "structure_relaxed_by_dft": {"cubic_cell_side_angstrom": 8.736, "positions_angstrom": {"B": [[6.283, 7.514, 2.253], [6.894, 1.478, 7.716], [2.613, 2.187, 6.063], [4.043, 3.921, 5.294], [1.653, 4.852, 5.021], [5.341, 5.94, 7.88], [6.33, 7.377, 5.035], [1.152, 6.521, 1.671], [0.35, 3.273, 6.755], [3.305, 5.478, 0.659], [1.735, 6.99, 5.579], [6.934, 5.486, 3.689], [3.142, 0.098, 6.873], [2.709, 0.485, 4.435], [7.08, 8.634, 5.939], [0.864, 8.474, 2.618], [5.529, 0.684, 3.783], [6.576, 1.491, 5.184], [6.305, 0.372, 0.305], [5.282, 6.144, 1.747], [7.318, 1.096, 2.185], [7.358, 4.726, 7.917], [6.181, 3.843, 5.856], [7.317, 0.206, 4.239], [4.673, 3.669, 1.798], [3.248, 5.507, 6.883], [4.058, 7.947, 5.255], [0.13, 2.361, 0.371], [4.877, 1.422, 5.428], [8.592, 6.549, 5.116], [2.827, 2.855, 3.696], [6.257, 2.216, 0.528], [1.205, 1.577, 7.851], [8.021, 3.56, 4.396]], "C": [[0.646, 6.905, 3.039], [5.006, 2.16, 1.607], [2.577, 7.994, 0.621], [4.952, 8.685, 8.511], [2.581, 7.846, 7.905], [4.44, 5.992, 3.158], [3.226, 5.163, 3.133], [0.574, 3.876, 0.299], [5.901, 1.713, 2.754], [4.709, 5.889, 6.42], [1.245, 0.004, 1.036], [6.036, 0.831, 6.556], [2.324, 3.149, 2.252], [8.311, 2.024, 7.428], [3.919, 8.725, 0.929], [0.421, 3.892, 5.312], [8.676, 6.466, 0.774], [5.783, 2.83, 7.982], [2.567, 2.14, 1.146], [4.495, 2.253, 7.471], [1.395, 1.414, 0.627], [4.606, 0.721, 7.287], [5.212, 4.866, 5.388], [3.83, 1.403, 1.284], [4.076, 2.601, 6.066], [8.339, 8.361, 6.802], [3.29, 4.285, 1.939], [5.424, 5.169, 3.934], [0.358, 0.863, 6.811]], "H": [[2.496, 1.067, 6.693], [0.02, 4.774, 2.959], [7.966, 5.708, 1.043], [7.009, 6.297, 2.676], [1.274, 3.436, 2.242], [0.51, 8.38, 0.346], [4.989, 7.665, 8.193], [0.09, 1.565, 3.572], [7.267, 0.374, 8.25], [6.629, 4.31, 2.173], [2.696, 0.733, 2.528], [1.617, 4.075, 0.366], [8.123, 7.381, 0.929], [6.083, 4.483, 0.692], [4.238, 6.957, 3.607], [2.296, 3.549, 7.586], [8.118, 8.073, 7.82], [3.706, 2.468, 8.149], [6.13, 2.634, 3.282], [4.049, 4.204, 8.13], [0.254, 6.373, 8.496], [0.816, 5.11, 7.395], [2.805, 2.866, 0.373], [7.704, 3.058, 1.899], [2.791, 7.887, 2.851], [2.352, 5.754, 3.05], [1.625, 7.468, 7.661], [7.289, 4.464, 0.297], [1.147, 1.99, 4.635], [5.284, 4.151, 3.551], [6.976, 6.556, 6.825], [4.466, 8.183, 1.73], [3.297, 7.038, 7.739], [0.575, 1.071, 5.778], [8.389, 4.671, 5.544], [0.136, 4.405, 1.116], [0.367, 6.548, 7.049], [7.165, 6.787, 8.462], [8.316, 6.796, 2.971], [3.958, 2.493, 3.594]], "N": [[2.646, 8.135, 5.506], [2.077, 5.712, 6.174], [3.15, 4.659, 8.036], [4.244, 0.461, 4.507], [7.866, 4.359, 3.215], [0.337, 7.23, 6.308], [6.236, 8.068, 3.657], [6.316, 3.844, 7.287], [5.003, 7.109, 5.721], [6.913, 8.578, 1.475], [2.921, 4.263, 4.346], [2.294, 0.012, 3.123], [1.758, 2.763, 7.089], [5.79, 4.607, 1.649], [8.425, 0.685, 3.253], [6.897, 2.907, 5.031], [7.625, 2.266, 1.247], [2.495, 6.625, 1.174], [6.806, 6.169, 7.747], [4.681, 6.04, 0.366], [2.148, 1.87, 4.679], [7.308, 6.274, 4.852], [0.121, 4.428, 7.742], [1.06, 6.358, 4.327]]}}, "run_times": ["melt and quenches on learned NEPs in LAMMPS, and an anneal on PET-MAD-S 1.6, 6 runs (127 to 130 atoms): 6,602 to 11,175 s each on 4 vCPUs (AMD EPYC).", "r²SCAN+rVV10 relaxation in VASP, 6 runs (127 to 130 atoms): 388 to 1,104 s each on 16 vCPUs (AMD EPYC, Intel Xeon).", "r²SCAN response to a field in VASP, 4 runs (127 to 130 atoms): 333 to 1,009 s each on 16 vCPUs (AMD EPYC, Intel Xeon).", "r²SCAN+rVV10 force constants in VASP, 3 runs (127 to 130 atoms): 394 to 804 s each on 16 vCPUs (AMD EPYC, Intel Xeon).", "r²SCAN+rVV10 elastic constants in VASP, 6 runs (127 to 130 atoms): 552 to 1,179 s each on 16 vCPUs (AMD EPYC, Intel Xeon).", "HSE06 levels in VASP, 4 runs (127 to 130 atoms): 56 to 89 s each on 16 vCPUs (AMD EPYC, Intel Xeon).", "r²SCAN optical spectrum in VASP, 4 runs (127 to 130 atoms): 222 to 337 s each on 16 vCPUs (AMD EPYC, Intel Xeon).", "r²SCAN+rVV10 force constants in VASP, with no result: 489 s on 16 vCPUs (Intel Xeon)."]}